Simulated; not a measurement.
{"formula": "Na3Y3NpS8", "space_group": "R-3m", "property": "relaxed structure and formation energy", "method": {"name": "r²SCAN", "program": "dft", "known_error": "On compounds of Pa to Cm in our tests, with or without rVV10, it missed over 50 measured formation enthalpies by 0.07 to 0.08 eV per atom and 147 volumes by 2.2% on average."}, "notes": ["A learned potential took the relaxation's first steps, and DFT finished it. No distortion of lower symmetry was looked for, except any that an order of spins or orbitals brings, so the crystal may be unstable against one.", "The values with spin–orbit coupling rest on a further run, with no atom moved and the spins started along c. All the others leave it out. With Pa to Cm we haven't tested the coupling's effect on the formation energy against measurement, and it can differ much between functionals and between programs.", "The hull is built from a list of measured and predicted phases of these elements, in the same method. Most of those were relaxed by a learned potential and then loosely by DFT, which in a few left the potential's cell as it was.", "In our tests the cohesive energies of 22 transition metals missed by 0.4 eV per atom on average, and a compound carries its elements' errors in proportion.", "In our tests the cohesive energies of Th to Cm missed by up to 1 eV per atom.", "A label such as S1 counts that element's sites, in the structure's order.", "The formation energy is relative to bcc Na, hcp Y (ferromagnetic in r²SCAN, unlike the real metal; the moments lower that metal by about 40 meV per Y atom), α-Np and orthorhombic S₈.", "Our list of phases has no other structure of this formula, so none was compared.", "A partly filled 5f shell has several states in r²SCAN, and a calculation can end in one that is up to 0.1 eV per atom above the lowest, with another gap and another ranking of the magnetic orders.", "The moments on neptunium are the spins alone, without the orbital moment, which opposes the spin and is usually as large or larger. The real moments on neptunium, and their order, may be quite different, or they may vanish.", "Neptunium has no stable isotope, so this crystal is radioactive.", "With spin–orbit coupling a gap in r²SCAN is usually too narrow, so it needn't be nearer the real one than the gap without.", "r²SCAN can choose the wrong magnetic order, or give one to a crystal that really has none."], "structure": {"cell": {"a": 7.976, "c": 19.901}, "sites": [["Na", "9d", 0.5, 0, 0.5], ["Y", "9e", 0.5, 0, 0], ["Np", "3a", 0, 0, 0], ["S", "6c", 0, 0, 0.2574], ["S", "18h", 0.164, 0.836, 0.0741]], "relaxed_in": "r²SCAN", "before_relaxation": {"source": "a calculated one from the Alexandria database", "space_group": "R-3m", "cell": {"a": 7.989, "c": 20.139}, "sites": [["Na", "9d", 0.5, 0, 0.5], ["Y", "9e", 0.5, 0, 0], ["Np", "3a", 0, 0, 0], ["S", "6c", 0, 0, 0.2578], ["S", "18h", 0.1635, 0.8365, 0.0733]]}}, "values": {"formation_energy_eV_per_atom": -2.081, "energy_above_hull_meV_per_atom": 14, "cohesive_energy_eV_per_atom": 4.99, "band_gap_eV": 1.53, "gap_is_direct": false, "least_direct_gap_eV": 1.62, "density_g_per_cm3": 3.77, "volume_Å3_per_atom": 24.36, "magnetic_order": "antiferromagnetic", "kind_of_order_is_decided_in_this_method": true, "net_moment_μB_per_formula_unit": 0.0, "formation_energy_with_spin_orbit_eV_per_atom": -2.079, "band_gap_with_spin_orbit_eV": 1.34, "dimensions_of_bonding": 3, "is_polar": false, "nearest_neighbours_Å": {"Np–S": 2.7, "Y–S": 2.75, "Na–S": 2.93}, "neighbours": {"Na": "6 S at 2.93 Å [NaS₆ octahedron, angles 84 to 96°]", "Y": "6 S at 2.75 Å [YS₆ octahedron, angles 85 to 95°]", "Np": "6 S at 2.70 Å [NpS₆ octahedron, angles 87 to 93°]", "S1": "3 Y at 2.75 Å and 3 Na at 2.93 Å", "S2": "1 Np at 2.70 Å, 2 Y at 2.75 Å and 2 Na at 2.93 Å"}, "shortest_distances_of_other_pairs_Å": {"Na–Na": 3.99, "Y–Y": 3.99, "Y–Np": 3.99}, "lowest_mixture_of_other_formulas": [{"formula": "NaYS2", "space_group": "R-3m", "share_of_atoms": 0.8, "formation_energy_eV_per_atom": -2.146, "structure_is_from": "the Materials Project"}, {"formula": "Np3S5", "space_group": "Pnma", "share_of_atoms": 0.133, "formation_energy_eV_per_atom": -2.105, "structure_is_from": "the Materials Project"}, {"formula": "NpS3", "space_group": "P2_1/m", "share_of_atoms": 0.067, "formation_energy_eV_per_atom": -1.451, "structure_is_by_analogy": true}], "energy_above_that_mixture_meV_per_atom": 14}, "notes_on_the_results": {"notes": ["Through its 6 S, Na shares edges with 4 Na, 4 Y and 2 Np, and corners with 6 Y. Through its 6 S, Y shares edges with 4 Na, 4 Y and 2 Np, and corners with 6 Na. Through its 6 S, Np shares edges with 6 Na and 6 Y.", "Its gap is called direct or indirect in the zone of the magnetic cell, which is twice as large as the crystal's primitive cell and folds its bands. r²SCAN puts the filled 5f levels of neptunium too high and the empty ones too low, so the real gap may be much wider than r²SCAN's."]}, "run_times": {"relaxation_and_ground_state": ["The learned potential PET-OMat, first guess at the structure, which DFT may not use (15 atoms): 9 s on 4 vCPUs (AMD EPYC).", "r²SCAN single point, 3 runs (15 atoms): from 16 s (5×5×5 k-mesh, light settings) to 41 s (4×4×4 k-mesh, spin-polarised, light settings) on 4 vCPUs (Intel Xeon), summing to 95 s.", "r²SCAN single point, 10 runs (spin-polarised): from 23 s (15 atoms, 5×5×5 k-mesh, light settings) to 5.1 min (15 atoms, 5×5×5 k-mesh) on 16 vCPUs (Intel Xeon), summing to 16 min.", "r²SCAN relaxation, 3 runs (spin-polarised): from 1.7 min (15 atoms, 3×3×3 k-mesh, 7 steps) to 3.4 min (30 atoms, 18 k-points, 4 steps) on 16 vCPUs (Intel Xeon), summing to 7.5 min.", "r²SCAN single point with band energies, 3 runs (30 atoms, spin-polarised): from 72 s (8 k-points, bands at 11 k-points) to 4.3 min (60 k-points, bands at 60 k-points) on 16 vCPUs, summing to 7.1 min.", "r²SCAN+SOC single point with band energies, 2 runs (30 atoms, 8 k-points): 6.1 min (bands at 11 k-points) and 2.1 h (with a search for the band edges over many further k-points) on 16 vCPUs (Intel Xeon).", "Together these used 44 vCPU-hours."]}}